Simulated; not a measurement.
{"formula": "Mg(ClO4)2", "space_group": "P2_1/c", "property": "band gap under pressure", "method": {"name": "r²SCAN, from cells of slightly less and more volume with the shape and atoms relaxed, at 0 K", "program": "dft", "known_error": "In our tests of r²SCAN on nine mostly stiff crystals without moments, the gap's dE/d ln V was on average 1.0 eV from the measured one and its dE/dP 7 meV per GPa, though a soft crystal's error per GPa can be many times that."}, "notes": ["The remaining notes are on the crystal's structure and ground state.", "The gap in r²SCAN is typically 20 to 30% too narrow, by our tests."], "structure": {"cell": {"a": 4.874, "b": 8.482, "c": 7.865, "beta": 119.54}, "sites": [["Mg", "2a", 0, 0, 0], ["Cl", "4e", 0.308, 0.1705, 0.7491], ["O", "4e", 0.0621, 0.1199, 0.7906], ["O", "4e", 0.2765, 0.1606, 0.2158], ["O", "4e", 0.2882, 0.09, 0.5865], ["O", "4e", 0.388, 0.6441, 0.5749]], "relaxed_in": "r²SCAN", "starting_structure": "a measured one from the Crystallography Open Database"}, "values": {"gap_slope_with_pressure_meV_per_GPa": 99.1, "gap_slope_with_log_volume_eV": -3.2, "least_direct_gap_slope_with_log_volume_eV": -3.7, "hydrostatic_bulk_modulus_GPa": 32.3}, "ground_state": {"method": "r²SCAN", "program": "dft", "energy_above_hull_meV_per_atom": 83, "band_gap_eV": 6.55, "magnetic_order": "none"}, "notes_on_the_results": {"notes": ["With 2% less and more volume (steps of 0.02 in ln V), and the shape and atoms relaxed, the pressure changes by +0.68 and −0.61 GPa, which is a bulk modulus of 32.3 GPa. Each 1% of volume changes a by 0.38%, b by 0.04% and c by 0.53%, and the angles too.", "The r²SCAN gap changes by +62 meV when squeezed and by −66 meV when stretched, so dE/d ln V is −3.20 eV and dE/dP is 99.1 meV per GPa.", "The least direct gap changes by +73 meV when squeezed and by −75 meV when stretched, so its dE/d ln V is −3.70 eV and its dE/dP is 114.5 meV per GPa."]}, "run_times": {"this_property": ["r²SCAN relaxation in a fixed cell, 9 runs (22 atoms, 144 k-points): from 15 s (2 steps) to 25 s (6 steps) on 16 vCPUs (AMD EPYC), summing to 3.1 min.", "r²SCAN single point with band energies, 3 runs (22 atoms, 36 k-points, bands at 57 k-points): 9 to 10 s each on 16 vCPUs (AMD EPYC), summing to 28 s.", "Together these used 57 vCPU-minutes."]}}